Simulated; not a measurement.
{"formula": "Rb2MnFeCl6", "space_group": "Immm", "property": "band gap", "method": {"name": "HSE06, without phonons or spin–orbit coupling", "program": "dft", "known_error": "In our tests on 44 magnetic insulators of 3d metals, HSE06 missed the measured gap, mostly an edge of absorption, by 0.7 eV on average, and was usually too wide."}, "notes": ["Excitations within a partly filled d shell can absorb light far below this gap.", "Coordinates of k are in the reciprocal axes of the conventional cell.", "The remaining notes are on the crystal's structure and ground state.", "r²SCAN+U+rVV10 can choose the wrong magnetic order, or give one to a crystal that really has none.", "With a U, an order of the d orbitals can distort a crystal far more than it really does."], "values": {"band_gap_eV": 3.59, "gap_type": "direct", "valence_top_at": "zone-boundary point k = (0, 0, 1)", "conduction_bottom_at": "zone-boundary point k = (0, 0, 1)", "least_direct_gap_eV": 3.59, "sizes_of_the_largest_moments_within_atomic_spheres_μB": {"Mn": 4.44, "Fe": 3.58}}, "structure": {"cell": {"a": 7.012, "b": 7.061, "c": 9.996}, "sites": [["Rb", "4i", 0, 0, 0.2509], ["Mn", "2b", 0, 0.5, 0.5], ["Fe", "2d", 0.5, 0, 0.5], ["Cl", "4j", 0.5, 0, 0.2501], ["Cl", "8n", 0.2467, 0.2522, 0]], "relaxed_in": "r²SCAN+U+rVV10 (U = 1.7 eV on Mn and 2.5 eV on Fe)", "starting_structure": "a calculated one from the Alexandria database"}, "ground_state": {"method": "r²SCAN+U+rVV10", "program": "dft", "energy_above_hull_meV_per_atom": 4, "band_gap_eV": 2.89, "magnetic_order": "ferrimagnetic"}, "notes_on_the_results": {"notes": ["Both edges belong to the majority spin.", "The remaining notes are on the crystal's structure and ground state.", "The crystal's structure is within 0.1 Å of space group Fm-3m.", "The crystal's relaxation began in space group Fm-3m with 10 atoms in the primitive cell, and didn't keep that symmetry."]}, "run_times": {"this_property": ["HSE06 single point with band energies (10 atoms, 3×3×3 k-mesh, bands at 5 k-points, spin-polarised): 28 s on 16 vCPUs (Intel Xeon)."]}}